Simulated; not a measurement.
{"material": "Cr on 3C-SiC(001)", "family": "contacts to silicon carbide", "design": {"semiconductor": "3C-SiC", "face": "(001)", "contact": "Cr"}, "name": "Cr on 3C-SiC(001)", "semiconductor": "3C-SiC", "semiconductor_face": "(001)", "contact": "Cr", "contact_structure": "bcc", "contact_space_group": "Im-3m", "spin": "none, so any magnetic order is left out", "terminating_element": null, "segregated_element": null, "method": "Periodic cells of alternating semiconductor and contact, each with two interfaces and its own orientation of the contact, which takes the strain. The learned potential PET-MAD chose each cell's endings and arrangement. Our DFT code then relaxed all but the semiconductor's middle in r²SCAN (PAW, 480 eV). A barrier joins r²SCAN's Fermi level to the bulk's HSE06 band edges through the electrostatic potential in that middle, with spin–orbit coupling in the valence edge. It and the interface energy are means of the cell's two interfaces. The interface energy is against the bulk semiconductor and the strained contact, whose strain energy is the learned potential's, at the chemical potentials given, which are in the middle of any range that is left free, and against the pure element for any added atoms. That with no reservoir has each cell at the potentials that favour it least, of those that the two crystals allow. A relaxation has settled once its forces are under 0.12 eV/Å and the next step promises under 0.03 eV, or once they are under 0.35 eV/Å and two steps have gained under 0.03 eV.", "check_against_measurements": {"summary": "This method failed its comparison with measurements on such contacts. Against 8 published barriers of cleanly laid or reacted contacts on bare 6H-SiC, it was 0.39 eV off (root mean square), and 0.18 eV too high on average. Seven more, on oxygen-covered 3C-SiC, were 0.71 eV too low. Over all 15, the difference between two contacts was 0.51 eV off, which is worse than the 0.41 eV of predicting none, and had the right sign in only 12 of 23 pairs that differ by 0.2 eV or more. Most compounds, and interface energies, are unchecked. The calculated gaps are 0.11 to 0.14 eV under the measured ones in Hara's thesis (Kyoto University). So these values are this method's, and aren't known to be a real contact's.", "properties": {}}, "notes": ["with one cell, the barrier is that of the arrangement found, and another search could give a different one", "every interface is clean and at 0 K; the search lets the outer 3 to 4 Å of each crystal mix, which for a reactive metal can take up most or all of the contact, as that may be only 11 Å thick", "the search is short and can miss the lowest arrangement, and the barriers have no image lowering or band bending", "the k-mesh is shifted to leave out the zone's centre, so states at a band's very edge aren't sampled; a negative barrier means that the Fermi level lies in the band, and its size is rough", "VASP supplied the band edges' small steps from the k-mesh to the true extrema, and the spin–orbit shift"], "electron_barrier_eV": 0.65, "hole_barrier_eV": 1.57, "hse06_band_gap_eV": 2.22, "interface_energy_J_per_m2": 2.24, "interface_energy_with_no_reservoir_J_per_m2": 2.24, "values_are": "means over the cells", "cells_without_a_result": 0, "barrier_standard_error_eV": 0.27, "barrier_standard_error_is": "from the 0.27 eV by which such a contact's cells usually scatter", "chemical_potentials_against_the_elements_eV": {"Si": -0.36, "C": -0.36, "Cr": 0.0}, "cells": [{"contact_face": "(110)", "contact_strains_percent": [3.2, -2.7], "area_angstrom2": 56.9, "formula": "C66Cr70Si66", "electron_barrier_eV": 0.65, "hole_barrier_eV": 1.57, "interface_energy_J_per_m2": 2.24, "k_mesh": [4, 4, 1], "largest_force_eV_per_angstrom": 0.105, "relaxation_settled": true, "thickest_mixed_layer_angstrom": 0.0, "contact_atoms": 70, "contact_atoms_over_3.6_angstrom_from_the_semiconductors": 44, "structure_from_the_learned_potential": {"lattice_angstrom": [[3.079, 6.157, 0.0], [-6.157, 6.157, 0.0], [0.876, -0.184, 38.358]], "species": ["Cr", "Cr", "Cr", "Cr", "Cr", "Cr", "Cr", "Cr", "Cr", "Cr", "Cr", "Cr", "Cr", "Cr", "Cr", "Cr", "Cr", "Cr", "Cr", "Cr", "C", "C", "Si", "Si", "Si", "Si", "Si", "Si", "C", "C", "C", "C", "C", "C", "Si", "Si", "Si", "Si", "Si", "Si", "C", "C", "C", "C", "C", "C", "Si", "Si", "Si", "Si", "Si", "Si", "C", "C", "C", "C", "C", "C", "Si", "Si", "Si", "Si", "Si", "Si", "C", "C", "C", "C", "C", "C", "Si", "Si", "Si", "Si", "Si", "Si", "C", "C", "C", "C", "C", "C", "Si", "Si", "Si", "Si", "Si", "Si", "C", "C", "C", "C", "C", "C", "Si", "Si", "Si", "Si", "Si", "Si", "C", "C", "C", "C", "C", "C", "Si", "Si", "Si", "Si", "Si", "Si", "C", "C", "C", "C", "C", "C", "Si", "Si", "Si", "Si", "Si", "Si", "C", "C", "C", "C", "C", "C", "Si", "Si", "Si", "Si", "Si", "Si", "C", "C", "C", "C", "C", "C", "Si", "Si", "Si", "Si", "Si", "Si", "C", "C", "C", "C", "Cr", "Cr", "Cr", "Cr", "Cr", "Cr", "Cr", "Cr", "Cr", "Cr", "Cr", "Cr", "Cr", "Cr", "Cr", "Cr", "Cr", "Cr", "Cr", "Cr", "Cr", "Cr", "Cr", "Cr", "Cr", "Cr", "Cr", "Cr", "Cr", "Cr", "Cr", "Cr", "Cr", "Cr", "Cr", "Cr", "Cr", "Cr", "Cr", "Cr", "Cr", "Cr", "Cr", "Cr", "Cr", "Cr", "Cr", "Cr", "Cr", "Cr"], "cartesian_positions_angstrom": [[-1.645, 6.316, -16.798], [-4.143, 5.097, -16.755], [-1.362, 8.784, -16.757], [0.842, 7.557, -16.753], [-1.937, 3.853, -16.744], [-3.824, 7.565, -16.741], [0.518, 5.05, -16.71], [-0.128, 0.199, -16.677], [-3.512, 10.031, -16.677], [0.205, 2.607, -16.655], [-0.378, 6.897, -14.889], [-2.872, 5.693, -14.887], [-3.222, 3.254, -14.859], [-2.515, 8.137, -14.761], [-2.28, 10.689, -14.74], [-0.762, 4.473, -14.724], [-4.96, 6.882, -14.626], [-1.092, 2.088, -14.631], [1.686, 5.798, -14.62], [1.478, 3.197, -14.618], [-1.564, 6.183, -13.534], [-1.541, 9.313, -13.5], [2.98, 6.148, -12.592], [0.192, 3.078, -12.591], [0.114, 6.15, -12.569], [-3.21, 9.262, -12.56], [-3.142, 6.175, -12.515], [-3.057, 3.073, -12.492], [-0.005, 1.544, -11.46], [0.013, 4.612, -11.456], [0.032, 7.689, -11.431], [-3.114, 7.713, -11.428], [-3.094, 10.794, -11.43], [-3.078, 4.625, -11.425], [-1.543, 7.699, -10.372], [-1.525, 4.629, -10.362], [-1.553, 10.775, -10.354], [-1.524, 1.55, -10.345], [-4.635, 7.698, -10.343], [1.538, 4.628, -10.34], [-1.534, 6.164, -9.271], [-1.543, 9.234, -9.27], [-1.534, 3.092, -9.264], [-4.624, 6.156, -9.26], [1.531, 3.083, -9.256], [1.542, 6.168, -9.255], [-3.078, 6.159, -8.177], [-3.079, 3.084, -8.177], [-3.08, 9.235, -8.172], [0.0, 6.167, -8.171], [-0.002, 3.086, -8.164], [-3.078, 12.316, -8.164], [-3.079, 4.621, -7.084], [-3.079, 7.696, -7.083], [-0.0, 7.704, -7.082], [-3.079, 10.775, -7.079], [-0.001, 4.626, -7.079], [-0.0, 1.544, -7.078], [-4.617, 4.618, -5.99], [-4.617, 7.697, -5.99], [-1.54, 7.699, -5.992], [-1.54, 4.622, -5.99], [-1.54, 1.543, -5.989], [1.539, 4.62, -5.989], [-1.54, 3.082, -4.9], [-1.54, 6.16, -4.901], [-1.539, 9.236, -4.9], [-4.618, 6.158, -4.901], [1.539, 3.079, -4.9], [1.539, 6.16, -4.9], [3.079, 6.157, -3.81], [0.0, 3.079, -3.81], [0.0, 6.157, -3.81], [0.0, 9.236, -3.81], [-3.079, 6.157, -3.81], [-3.079, 9.236, -3.81], [0.0, 1.539, -2.721], [0.0, 4.618, -2.721], [0.0, 7.696, -2.721], [-3.079, 4.618, -2.721], [-3.079, 7.696, -2.721], [-3.079, 10.775, -2.721], [-1.539, 10.775, -1.633], [-4.618, 7.696, -1.633], [1.539, 4.618, -1.633], [1.539, 7.696, -1.633], [-1.539, 4.618, -1.633], [-1.539, 7.696, -1.633], [-4.618, 6.157, -0.544], [1.539, 3.079, -0.544], [1.539, 6.157, -0.544], [-1.539, 3.079, -0.544], [-1.539, 6.157, -0.544], [-1.539, 9.236, -0.544], [0.0, 9.236, 0.544], [-3.079, 6.157, 0.544], [-3.079, 9.236, 0.544], [3.079, 6.157, 0.544], [0.0, 3.079, 0.544], [0.0, 6.157, 0.544], [-3.079, 4.618, 1.633], [-3.079, 7.696, 1.633], [-3.079, 10.775, 1.633], [0.0, 1.539, 1.633], [0.0, 4.618, 1.633], [0.0, 7.696, 1.633], [1.539, 7.696, 2.721], [-1.539, 4.618, 2.721], [-1.539, 7.696, 2.721], [-1.539, 10.775, 2.721], [-4.618, 7.696, 2.721], [1.539, 4.618, 2.721], [-1.539, 3.079, 3.81], [-1.539, 6.157, 3.81], [-1.539, 9.236, 3.81], [-4.618, 6.157, 3.81], [1.539, 3.079, 3.81], [1.539, 6.157, 3.81], [3.075, 6.155, 4.895], [0.0, 3.077, 4.902], [0.005, 6.157, 4.895], [0.002, 9.237, 4.904], [-3.078, 6.156, 4.899], [-3.08, 9.232, 4.905], [-0.006, 1.529, 5.987], [0.007, 4.625, 5.987], [0.014, 7.689, 5.988], [-3.092, 10.779, 5.988], [-3.075, 4.626, 5.998], [-3.081, 7.685, 5.998], [-1.521, 7.675, 7.067], [-4.635, 4.631, 7.067], [-1.517, 4.619, 7.081], [-4.639, 7.687, 7.081], [1.532, 4.622, 7.1], [-1.53, 1.526, 7.1], [-1.539, 9.231, 8.102], [1.511, 3.064, 8.153], [-1.509, 3.084, 8.152], [-4.647, 6.156, 8.192], [-1.511, 6.15, 8.192], [1.54, 6.152, 8.217], [-3.074, 9.202, 9.165], [-3.08, 3.102, 9.164], [-3.079, 6.152, 9.223], [0.002, 3.079, 9.355], [0.013, 6.107, 9.37], [-0.011, 0.042, 9.372], [-3.097, 7.699, 10.298], [-3.064, 4.605, 10.298], [-0.062, 7.819, 10.3], [-3.022, 10.642, 10.302], [0.128, 4.34, 11.502], [-0.135, 1.808, 11.502], [-2.327, 3.075, 11.589], [-3.83, 9.227, 11.592], [-1.635, 7.979, 11.65], [-1.445, 10.486, 11.651], [-4.18, 6.822, 11.682], [-1.978, 5.48, 11.682], [0.49, 6.69, 11.73], [2.582, 5.612, 11.73], [1.055, 2.483, 13.596], [-1.06, 3.657, 13.598], [-2.935, 7.379, 13.627], [-3.229, 4.917, 13.626], [-0.448, 8.621, 13.631], [-2.636, 9.833, 13.633], [1.384, 4.89, 13.649], [1.69, 7.407, 13.651], [-0.758, 6.131, 13.66], [-5.405, 6.165, 13.662], [-1.702, 7.996, 15.641], [-2.005, 5.526, 15.622], [-2.32, 3.073, 15.624], [0.453, 6.76, 15.623], [-3.848, 9.218, 15.624], [-4.163, 6.766, 15.622], [-1.389, 10.453, 15.641], [0.15, 4.29, 15.635], [-0.16, 1.843, 15.635], [2.615, 5.53, 15.624], [-2.933, 7.374, 17.629], [-3.243, 4.919, 17.629], [-0.469, 8.607, 17.63], [-0.774, 6.139, 17.632], [1.073, 2.446, 17.634], [-5.394, 6.145, 17.636], [-2.626, 9.841, 17.631], [-1.081, 3.678, 17.629], [1.69, 7.372, 17.629], [1.381, 4.91, 17.63], [-4.168, 6.77, 19.646], [-1.399, 10.462, 19.644], [-1.711, 7.997, 19.627], [-2.009, 5.523, 19.614], [-0.159, 1.824, 19.642], [2.616, 5.518, 19.637], [-3.855, 9.22, 19.63], [-2.315, 3.065, 19.61], [0.464, 6.755, 19.621], [0.16, 4.276, 19.641]]}, "structure_relaxed_in_r2scan": {"lattice_angstrom": [[3.079, 6.157, 0.0], [-6.157, 6.157, 0.0], [0.874, -0.156, 38.295]], "species": ["Cr", "Cr", "Cr", "Cr", "Cr", "Cr", "Cr", "Cr", "Cr", "Cr", "Cr", "Cr", "Cr", "Cr", "Cr", "Cr", "Cr", "Cr", "Cr", "Cr", "C", "C", "Si", "Si", "Si", "Si", "Si", "Si", "C", "C", "C", "C", "C", "C", "Si", "Si", "Si", "Si", "Si", "Si", "C", "C", "C", "C", "C", "C", "Si", "Si", "Si", "Si", "Si", "Si", "C", "C", "C", "C", "C", "C", "Si", "Si", "Si", "Si", "Si", "Si", "C", "C", "C", "C", "C", "C", "Si", "Si", "Si", "Si", "Si", "Si", "C", "C", "C", "C", "C", "C", "Si", "Si", "Si", "Si", "Si", "Si", "C", "C", "C", "C", "C", "C", "Si", "Si", "Si", "Si", "Si", "Si", "C", "C", "C", "C", "C", "C", "Si", "Si", "Si", "Si", "Si", "Si", "C", "C", "C", "C", "C", "C", "Si", "Si", "Si", "Si", "Si", "Si", "C", "C", "C", "C", "C", "C", "Si", "Si", "Si", "Si", "Si", "Si", "C", "C", "C", "C", "C", "C", "Si", "Si", "Si", "Si", "Si", "Si", "C", "C", "C", "C", "Cr", "Cr", "Cr", "Cr", "Cr", "Cr", "Cr", "Cr", "Cr", "Cr", "Cr", "Cr", "Cr", "Cr", "Cr", "Cr", "Cr", "Cr", "Cr", "Cr", "Cr", "Cr", "Cr", "Cr", "Cr", "Cr", "Cr", "Cr", "Cr", "Cr", "Cr", "Cr", "Cr", "Cr", "Cr", "Cr", "Cr", "Cr", "Cr", "Cr", "Cr", "Cr", "Cr", "Cr", "Cr", "Cr", "Cr", "Cr", "Cr", "Cr"], "cartesian_positions_angstrom": [[-1.649, 6.304, -16.782], [-4.132, 5.072, -16.745], [-1.343, 8.768, -16.755], [0.843, 7.536, -16.738], [-1.927, 3.844, -16.727], [-3.811, 7.543, -16.725], [0.526, 5.04, -16.707], [-0.13, 0.189, -16.661], [-3.502, 10.013, -16.67], [0.222, 2.583, -16.636], [-0.363, 6.867, -14.878], [-2.869, 5.703, -14.877], [-3.205, 3.204, -14.862], [-2.534, 8.125, -14.745], [-2.264, 10.685, -14.758], [-0.755, 4.454, -14.724], [-4.942, 6.841, -14.602], [-1.121, 2.107, -14.596], [1.696, 5.783, -14.629], [1.48, 3.171, -14.636], [-1.558, 6.162, -13.528], [-1.546, 9.334, -13.511], [3.0, 6.149, -12.588], [0.184, 3.084, -12.599], [0.11, 6.152, -12.552], [-3.203, 9.272, -12.555], [-3.157, 6.187, -12.51], [-3.061, 3.071, -12.485], [-0.005, 1.548, -11.458], [0.012, 4.614, -11.449], [0.026, 7.688, -11.422], [-3.106, 7.72, -11.426], [-3.094, 10.791, -11.421], [-3.082, 4.629, -11.427], [-1.544, 7.7, -10.358], [-1.529, 4.634, -10.357], [-1.552, 10.77, -10.345], [-1.527, 1.555, -10.34], [-4.632, 7.698, -10.34], [1.537, 4.629, -10.333], [-1.537, 6.165, -9.264], [-1.543, 9.234, -9.261], [-1.536, 3.094, -9.26], [-4.624, 6.157, -9.258], [1.531, 3.083, -9.255], [1.541, 6.169, -9.253], [-3.079, 6.16, -8.174], [-3.079, 3.084, -8.173], [-3.081, 9.235, -8.17], [-0.001, 6.167, -8.168], [-0.003, 3.086, -8.165], [-3.08, 12.317, -8.164], [-3.08, 4.622, -7.082], [-3.08, 7.697, -7.08], [-0.0, 7.703, -7.079], [-3.08, 10.776, -7.079], [-0.001, 4.625, -7.078], [-0.002, 1.544, -7.077], [-4.619, 4.62, -5.99], [-4.618, 7.698, -5.989], [-1.54, 7.699, -5.99], [-1.54, 4.621, -5.99], [-1.54, 1.542, -5.988], [1.538, 4.62, -5.988], [-1.54, 3.082, -4.899], [-1.54, 6.159, -4.9], [-1.54, 9.237, -4.9], [-4.618, 6.158, -4.9], [1.539, 3.08, -4.899], [1.539, 6.159, -4.899], [3.079, 6.157, -3.81], [0.0, 3.079, -3.81], [0.0, 6.157, -3.81], [0.0, 9.236, -3.81], [-3.079, 6.157, -3.81], [-3.079, 9.236, -3.81], [0.0, 1.539, -2.721], [0.0, 4.618, -2.721], [0.0, 7.696, -2.721], [-3.079, 4.618, -2.721], [-3.079, 7.696, -2.721], [-3.079, 10.775, -2.721], [-1.539, 10.775, -1.633], [-4.618, 7.696, -1.633], [1.539, 4.618, -1.633], [1.539, 7.696, -1.633], [-1.539, 4.618, -1.633], [-1.539, 7.696, -1.633], [-4.618, 6.157, -0.544], [1.539, 3.079, -0.544], [1.539, 6.157, -0.544], [-1.539, 3.079, -0.544], [-1.539, 6.157, -0.544], [-1.539, 9.236, -0.544], [0.0, 9.236, 0.544], [-3.079, 6.157, 0.544], [-3.079, 9.236, 0.544], [3.079, 6.157, 0.544], [0.0, 3.079, 0.544], [0.0, 6.157, 0.544], [-3.079, 4.618, 1.633], [-3.079, 7.696, 1.633], [-3.079, 10.775, 1.633], [0.0, 1.539, 1.633], [0.0, 4.618, 1.633], [0.0, 7.696, 1.633], [1.539, 7.696, 2.721], [-1.539, 4.618, 2.721], [-1.539, 7.696, 2.721], [-1.539, 10.775, 2.721], [-4.618, 7.696, 2.721], [1.539, 4.618, 2.721], [-1.539, 3.079, 3.81], [-1.539, 6.157, 3.81], [-1.539, 9.236, 3.81], [-4.618, 6.157, 3.81], [1.539, 3.079, 3.81], [1.539, 6.157, 3.81], [3.074, 6.156, 4.897], [-0.0, 3.078, 4.903], [0.004, 6.157, 4.897], [0.003, 9.238, 4.904], [-3.079, 6.157, 4.899], [-3.082, 9.232, 4.904], [-0.008, 1.532, 5.988], [0.006, 4.624, 5.989], [0.013, 7.692, 5.988], [-3.092, 10.777, 5.988], [-3.077, 4.626, 5.998], [-3.081, 7.686, 5.998], [-1.521, 7.68, 7.063], [-4.637, 4.631, 7.064], [-1.52, 4.62, 7.079], [-4.638, 7.692, 7.078], [1.533, 4.624, 7.097], [-1.534, 1.529, 7.097], [-1.54, 9.234, 8.114], [1.512, 3.067, 8.16], [-1.515, 3.086, 8.161], [-4.648, 6.157, 8.185], [-1.51, 6.154, 8.185], [1.539, 6.155, 8.215], [-3.075, 9.207, 9.171], [-3.085, 3.103, 9.172], [-3.079, 6.156, 9.201], [-0.002, 3.075, 9.358], [0.016, 6.117, 9.364], [-0.017, 0.034, 9.366], [-3.099, 7.684, 10.298], [-3.064, 4.629, 10.3], [-0.061, 7.823, 10.316], [-3.023, 10.641, 10.316], [0.116, 4.349, 11.498], [-0.115, 1.796, 11.501], [-2.359, 3.072, 11.603], [-3.803, 9.233, 11.601], [-1.646, 7.959, 11.666], [-1.437, 10.493, 11.665], [-4.175, 6.822, 11.689], [-1.984, 5.476, 11.695], [0.457, 6.684, 11.749], [2.619, 5.619, 11.755], [1.055, 2.465, 13.581], [-1.059, 3.676, 13.582], [-2.948, 7.387, 13.633], [-3.218, 4.906, 13.632], [-0.459, 8.623, 13.641], [-2.626, 9.83, 13.64], [1.385, 4.88, 13.634], [1.687, 7.418, 13.634], [-0.761, 6.151, 13.654], [-5.404, 6.146, 13.658], [-1.687, 7.995, 15.634], [-2.001, 5.533, 15.621], [-2.308, 3.073, 15.615], [0.467, 6.763, 15.609], [-3.856, 9.222, 15.612], [-4.16, 6.766, 15.618], [-1.397, 10.46, 15.634], [0.147, 4.29, 15.621], [-0.153, 1.846, 15.621], [2.608, 5.532, 15.604], [-2.932, 7.381, 17.605], [-3.242, 4.923, 17.604], [-0.468, 8.608, 17.6], [-0.771, 6.138, 17.61], [1.075, 2.455, 17.613], [-5.39, 6.15, 17.621], [-2.627, 9.849, 17.601], [-1.082, 3.686, 17.606], [1.696, 7.372, 17.599], [1.384, 4.911, 17.601], [-4.177, 6.777, 19.614], [-1.406, 10.465, 19.609], [-1.712, 8.001, 19.596], [-2.01, 5.532, 19.574], [-0.141, 1.838, 19.607], [2.62, 5.529, 19.609], [-3.853, 9.22, 19.597], [-2.304, 3.072, 19.568], [0.476, 6.762, 19.581], [0.171, 4.286, 19.619]]}}], "run_times": ["structure search with the learned potential PET-MAD, 5 runs (120 to 202 atoms): 685 to 1,104 s each on 16 vCPUs (AMD EPYC).", "r²SCAN relaxation in our DFT code (202 atoms): 905 s on 16 vCPUs (AMD EPYC).", "r²SCAN single point in our DFT code (202 atoms): 3,274 s on 16 vCPUs (Intel Xeon)."]}